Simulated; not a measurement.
{"fragment": "CH2CC", "formula": "C3H2", "face": "W(110)", "about": "Part of a network of reactions for the thermal atomic layer deposition of W on itself. The slab was cut from the crystal at rev-vdW-DF2's lattice (a = 3.172 Å), and is 6.7 Å thick, with its lowest 50% of atoms held. In rev-vdW-DF2's tests of this slab with Cl, CO and an adatom, a finer k-mesh than the energies' moved an energy of adsorption by up to 0.04 eV (2.1%), a wider cell (where the site was the same) by 0.010 eV (0.5%), and more held layers by 0.02 eV (0.8%), where the percentages are of those energies' mean size.", "method": "Plane-wave PAW DFT. rev-vdW-DF2 made the structures and vibrations, from starts that learned potentials proposed, and r²SCAN+rVV10, optB88-vdW and RPBE are single points on those structures. optB88-vdW is close kin to rev-vdW-DF2, so their agreement shows little, and RPBE has no dispersion, so it binds large fragments too weakly. A star marks what is adsorbed. Each fragment is alone in its cell on a clean face, where a film that grows is crowded and rough. Energies are electronic, with no zero-point energy unless they say so. The slab is W64, with its lowest 32 atoms held, in a cell of 1.14 nm² by 22.5 Å, with a dipole correction. Its k-mesh is 3×3 for structures and 3×3 for energies, which are extrapolated from a Gaussian smearing of 0.2 eV. Each energy had a search for lower electronic states. rev-vdW-DF2's also tested for a magnet, and the other methods have spin only where it found one. Free molecules and solids were relaxed in rev-vdW-DF2 too, in cells and meshes of their own, and each method has one cutoff for them and the slab. Atoms count as bonded within 1.22 times the sum of their covalent radii plus 0.1 Å, and hollows of different stacking aren't told apart. Wavenumbers are with the slab held still, so by the reduced mass the stretch of a bond to one of its atoms is too low, by up to about half where that atom is much the lighter.", "search": "The learned potential PET-MAD relaxed 112 starts, which were made by docking it at random sites. It then tried 64 changes to the lowest. Another learned potential relaxed 144 more starts. DFT relaxed 3 of the proposed structures.", "known_errors": ["Against 9 binding energies of H, O and small molecules on Ru, Rh and Ir, derived from measurements, the mean absolute error was 0.33 eV (29% of the mean size) in rev-vdW-DF2, 0.49 (43%) in r²SCAN+rVV10, 0.33 (29%) in optB88-vdW and 0.29 (25%) in RPBE. In rev-vdW-DF2, all of them were too strong. RPBE's error is mostly that of NH₃ and two alkanes, which it binds too weakly or not at all. In rev-vdW-DF2, 7 differences between them of over 0.2 eV (0.61 on average) were 25% off, and 100% had the right sign. So rev-vdW-DF2 missed our pass mark (0.2 eV and 25%, with differences under 50% off and 85% right in sign). Trends between faces are barely tested. No measured case had a halogen, a precursor or a large ligand, or was on Mo or a compound.", "A random 75 early fragments were searched again, about three times as hard and from another seed. In rev-vdW-DF2 that found a state over 0.1 eV lower (3% of a mean formation energy) in 6 of them, by at most 0.8 eV. The larger ones among them had had about 50 to 65 starts on PET-MAD, where later ones have 112."], "formation_energy_eV": {"reaction": "3 CH4(g) → CH2CC* + 5 H2(g)", "rev-vdW-DF2": 1.98, "r²SCAN+rVV10": 2.12, "optB88-vdW": 2.09, "RPBE": 2.91, "range": "0.93 eV, 41% of their mean size (0.14 eV without RPBE)", "signs": "agree"}, "in_rev-vdW-DF2": {"bonded": "C to 3 W (×2); C to 1 W", "bonds_to_the_slab_Å": {"C1–W(s)": [2.02, 2.24, 2.24], "C2–W(s)": [2.2, 2.33, 2.33], "C3–W(s)": [2.26]}, "own_bonds_Å": {"C1–C2": 1.39, "C2–C3": 1.44, "C3–H4": 1.09, "C3–H5": 1.09}, "bader_charge_e": -1.49, "bader_charges_e": {"C1": -0.79, "C2": -0.59, "C3": -0.18, "H4": 0.04, "H5": 0.04}, "work_function_eV": {"clean": 5.02, "with_it": 4.91}, "d_band_centre_of_the_bonded_atoms_when_clean_eV": 0.0, "largest_move_of_a_slab_atom_Å": 0.13, "wavenumbers_cm-1": "170 212 307 387 400 421 601 638 833 900 986 1385 1431 2994 3070", "poses_and_their_eV_above_it_on_the_structures_mesh": [["C to 3 W (×2); C to 1 W", 0.0], ["C to 3 W; C to 2 W (×2)", 0.27], ["C to 3 W; C to 2 W; C to 1 W", 0.44]], "structure_Å": "C1 0.00 0.00 1.37; C2 1.12 -0.79 1.55; C3 2.11 -1.50 2.33; H4 2.85 -0.89 2.87; H5 1.78 -2.39 2.87; W(s) -0.34 -1.75 0.01; W(s) -1.28 0.91 0.10; W(s) 1.53 0.90 0.01; W(s) 2.47 -1.75 0.11"}, "run_times": ["a search for a fragment's poses with the learned potential PET-MAD (69 atoms): 283 s on 16 vCPUs (Intel Xeon).", "relaxations with a learned potential, and not DFT (69 atoms): 15 s on one shared H100.", "rev-vdW-DF2 relaxation of a slab, 4 runs (64 to 69 atoms): 78 to 229 s each on 16 vCPUs (AMD EPYC, Intel Xeon).", "rev-vdW-DF2 single point on a slab, with a search for lower electronic states, 3 runs (64 to 69 atoms): 35 to 337 s each on 16 vCPUs (AMD EPYC).", "r²SCAN+rVV10 single point on a slab, with a search for lower electronic states, 2 runs (64 to 69 atoms): 196 to 304 s each on 16 vCPUs (Intel Xeon).", "optB88-vdW single point on a slab, with a search for lower electronic states, 2 runs (64 to 69 atoms): 51 to 75 s each on 16 vCPUs (AMD EPYC).", "RPBE single point on a slab, with a search for lower electronic states, 2 runs (64 to 69 atoms): 36 to 56 s each on 16 vCPUs (AMD EPYC, Intel Xeon).", "rev-vdW-DF2 force constants of an adsorbate by finite differences in the DFT code (69 atoms): 737 s on 16 vCPUs (AMD EPYC)."]}